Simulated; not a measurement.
{"formula": "CdCN2", "space_group": "R-3m", "property": "core-level shift in X-ray photoemission", "of": {"line": "C 1s", "reference": "graphite, in space group 194"}, "method": {"name": "r²SCAN without spin–orbit coupling, with a core electron taken out of one atom in a supercell of 64 atoms, and the valence electrons relaxed (ΔSCF). Our own script subtracts the reference crystal's result", "program": "VASP 6.6.1, with our DFT code and pydefect 0.10.1 for a charged supercell's images", "known_error": "In our tests on 31 lines of mostly covalent crystals with a gap and no oxygen or halogen, it missed the measured shifts by 0.3 eV on average, usually too high, and by about 0.9 in diamond, AlN and ZnS, while in ionic oxides most shifts were about 1 eV too high."}, "notes": ["The hole leaves the supercell charged. The screening part includes a correction of +0.55 eV for its periodic images, with the electrons' permittivity of 3.2 to 6.0 that our DFT code gives in r²SCAN.", "Counted from the valence band's top, as the known error's measurements of such crystals are too, a shift tells as much of that top as of the atom's charge. Counted from the Fermi level, as most spectra are, the line would lie higher by up to that top's real distance from the conduction band. The top is r²SCAN's, whose error differs between kinds of state, so a small shift between two crystals with unlike tops may be the functional's.", "A positive shift is a higher binding energy than the reference's. The initial-state part is from the level's depth in the ground state, and the screening part is positive where the hole is screened less well than in the reference. Satellites, vibrations and surfaces are left out.", "The level's depth is from the crystal's own cell, and the screening part from two runs of the supercell with the same settings, with the hole and without. There the hole's atom is a species of its own, and the others may have softer PAW files.", "The reference was calculated at its measured structure.", "The remaining notes are on the crystal's structure and ground state.", "The gap in r²SCAN is typically 20 to 30% too narrow, by our tests."], "structure": {"cell": {"a": 3.547, "c": 14.548}, "sites": [["Cd", "3a", 0, 0, 0], ["C", "3b", 0, 0, 0.5], ["N", "6c", 0, 0, 0.4156]], "relaxed_in": "r²SCAN", "starting_structure": "a measured one from the Crystallography Open Database"}, "values": {"binding_energy_from_the_valence_band_top_eV": 285.5, "binding_energy_shift_eV": 1.1, "initial_state_part_eV": 0.2, "screening_part_eV": 0.89, "counted_from": "the valence band's top", "reference_counted_from": "the Fermi level"}, "ground_state": {"method": "r²SCAN", "program": "our DFT code", "energy_above_hull_meV_per_atom": 0, "magnetic_order": "none"}, "run_times": {"this_property": ["Our DFT code, r²SCAN DFPT permittivity and Born charges with their ground state (4 atoms, 320 k-points): 42 s on 4 vCPUs (Intel Xeon).", "pydefect, image-charge correction: 2 s on 4 vCPUs (AMD EPYC).", "Its runs, timed or not, include those on its reference."]}}